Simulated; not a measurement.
{"step": "Ru(EtCp)2* + H* → Ru(EtCp)* + EtCpH*", "abbreviations": {"EtCpH": "1-ethylcyclopentadiene, C7H10", "EtCp": "ethylcyclopentadienyl, C7H9"}, "face": "RuAl(110)", "about": "Part of a network of reactions for the thermal atomic layer deposition of RuAl on itself. The slab was cut from the crystal at rev-vdW-DF2's lattice (a = 2.993 Å), and is 6.3 Å thick, with its lowest 50% of atoms held and Al and Ru outermost. In rev-vdW-DF2 its surface energy is 42% above that of the lowest face that was tried, (100), at chemical potentials midway between those of the film's equilibria with its two neighbouring solids. In rev-vdW-DF2's tests of this slab with Cl, CO and an adatom, a finer k-mesh than the energies' moved an energy of adsorption by up to 0.007 eV (0.4%), a wider cell (where the site was the same) by 0.01 eV (0.6%), and more held layers by 0.05 eV (2.7%), where the percentages are of those energies' mean size. The clean slab has no moment in rev-vdW-DF2, but r²SCAN+rVV10 has a magnetic state that is 1 meV an atom lower, which isn't used.", "method": "Plane-wave PAW DFT in our DFT code. rev-vdW-DF2 made the structures and vibrations, from starts that learned potentials proposed, and r²SCAN+rVV10, optB88-vdW and RPBE are single points on those structures. optB88-vdW is close kin to rev-vdW-DF2, so their agreement shows little, and RPBE has no dispersion, so it binds large fragments too weakly. A star marks what is adsorbed. Each fragment is alone in its cell on a clean face, where a film that grows is crowded and rough. Energies are electronic, with no zero-point energy unless they say so. The slab is Al56Ru56, with its lowest 56 atoms held, in a cell of 1.77 nm² by 25 Å, with a dipole correction. Its k-mesh is 2×2 shifted for structures and 3×3 shifted for energies, which are extrapolated from a Gaussian smearing of 0.2 eV. Each energy had a search for lower electronic states. rev-vdW-DF2's also tested for a magnet, and the other methods have spin only where it found one. Wavenumbers are with the slab held still, so by the reduced mass the stretch of a bond to one of its atoms is too low, by up to about half where that atom is much the lighter. Reactants and products are each at their lowest found, and apart, from runs that aren't among those timed here. For a metal complex that any cycle doses, a whole silane, H2, O2, O3 and N2O, that is only among the forms in which it lands from the gas. Atoms count as bonded within 1.22 times the sum of their covalent radii plus 0.1 Å, and hollows of different stacking aren't told apart.", "search": "The learned potential PET-MAD began 64 scans, and refined the lowest. Another learned potential climbed from 32 copies of the lowest tops. DFT tried 4 of the lowest paths, and a lower one may exist. Moves between sites and conformers are taken to be faster than the step. One calculator jumped between all these structures, which is the likely cause of any warning on its trajectory's energy.", "known_errors": ["Against 15 barriers of small molecules on Ru, Rh, Ir and NiAl, derived from measurements (three are those of functionals that match molecular beams, one of them RPBE), the mean absolute error was 0.41 eV (46% of the mean size) in rev-vdW-DF2, 0.50 (55%) in r²SCAN+rVV10, 0.35 (39%) in optB88-vdW and 0.16 (18%) in RPBE. On average rev-vdW-DF2 put the 7 from the gas 0.56 eV (77%) too low, the 5 splittings on the surface 0.29 eV (31%) too low and the 3 recombinations 0.28 eV (22%) too high. In rev-vdW-DF2, 29 differences between them of over 0.2 eV (0.87 on average) were 58% off, and 86% had the right sign. So rev-vdW-DF2 missed our pass mark (0.2 eV and 25%, with differences under 50% off and 85% right in sign). RPBE met it. Trends between faces are barely tested. No measured case had a halogen, a precursor or a large ligand, or was on Mo or a silicide.", "In all 26 whole reactions that were checked against tabulated enthalpies (of metal halides, carbonyls and RuO₄), all four methods put the way from the gaseous precursor to the film too far uphill, by a mean 1.6 to 1.9 eV a molecule (47% to 57% of the mean size). Their spread doesn't show this error, and how it's shared among the steps is unknown.", "A random 162 steps were searched again on PET-MAD alone, about three times as hard and from another seed. In rev-vdW-DF2 its top was over 0.1 eV lower (about 14% of a typical barrier) in 24, and that much higher in 11. Only 10 of the lower ones were converged saddles that lead to the products, and those were at most 0.5 eV lower.", "As a test of the program alone, VASP made r²SCAN+rVV10 single points on the same structures for 1099 steps of smaller fragments without spin. Its barriers differed from our DFT code's by a mean 0.004 eV (0.6% of their mean size), and by at most 0.03."], "outcome": "On the lowest proposed path DFT couldn't converge this step's saddle, so the barrier is only an estimate, which may be too high or too low. The top is no stationary point: DFT relaxed it with its reacting coordinates held where PET-MAD's path was highest, and with springs on any other bond within the adsorbate that was about to part. Its distances from the slab were held too, as a first relaxation slid away from that point or was otherwise unsound. ", "reaction_energy_eV": {"rev-vdW-DF2": -1.45, "r²SCAN+rVV10": -1.43, "optB88-vdW": -1.41, "RPBE": -0.86, "range": "0.59 eV, 46% of their mean size (0.04 eV without RPBE)", "signs": "agree"}, "in_rev-vdW-DF2": {"apart": {"Ru(EtCp)2*": "C to 1 Ru (×2); H to 1 Ru (×2)", "H*": "H to 2 Ru", "Ru(EtCp)*": "Ru to 2 Al and 2 Ru", "EtCpH*": "C to 1 Ru (×4)"}, "at_the_top": {"bonds_to_the_slab_Å": {"C30–Ru(s)": [2.18], "C32–Ru(s)": [2.24], "H34–Ru(s)": [1.86, 1.87], "H34–Al(s)": [1.94]}, "own_bonds_Å": {"C2–C6": 1.52, "Ru1–C9": 2.14, "C6–C9": 1.49, "Ru1–C10": 2.18, "C9–C10": 1.44, "Ru1–C12": 2.15, "C10–C12": 1.44, "Ru1–C14": 2.12, "C12–C14": 1.44, "Ru1–C16": 2.09, "C9–C16": 1.45, "C14–C16": 1.44, "C18–C22": 1.52, "C22–C25": 1.5, "C25–C26": 1.42, "C26–C28": 1.41, "Ru1–C30": 2.39, "C28–C30": 1.44, "Ru1–C32": 2.26, "C25–C32": 1.44, "C30–C32": 1.49}, "bader_charge_e": -0.48, "bader_charges_e": {"Ru1": 0.56, "C2": 0.02, "C6": 0.06, "C9": -0.06, "C10": -0.1, "C12": -0.09, "C14": -0.09, "C16": -0.1, "C18": 0.01, "C22": 0.04, "C25": -0.06, "C26": -0.08, "C28": -0.09, "C30": -0.25, "C32": -0.3}, "work_function_eV": {"clean": 4.91, "with_it": 3.75}, "d_band_centre_of_the_bonded_atoms_when_clean_eV": -0.83, "largest_move_of_a_slab_atom_Å": 0.12, "wavenumbers_cm-1": "57i 39 54 57 66 70 90 101 109 116 127 147 165 179 211 226 232 271 294 339 374 381 403 410 420 464 474 548 559 572 603 625 630 713 719 739 759 794 799 803 821 839 845 868 870 875 877 903 948 951 995 996 1012 1016 1032 1037 1039 1041 1045 1080 1121 1141 1172 1199 1211 1219 1234 1282 1290 1304 1305 1319 1320 1346 1354 1366 1368 1379 1401 1410 1417 1426 1431 1438 2550 2688 2700 2715 2840 2885 2916 2931 2961 2963 2984 2992 3027 3115 3120 3130 3130 3143"}}, "notes": ["Ru(EtCp)2* is taken as it lands from the gas, with no full bond from its Ru to the slab. A form with one may be much lower, and may be the one in which it lands on another face.", "Whatever has over nine atoms other than H is in a wider cell than the rest. Each energy is taken against its own cell's clean slab."], "run_times": ["a search for a fragment's poses with the learned potential PET-MAD (145 atoms): 1,872 s on 16 vCPUs (Intel Xeon).", "a search for a step's saddles with the learned potential PET-MAD (146 atoms): 11,106 s on 16 vCPUs (Intel Xeon).", "rev-vdW-DF2 search for a saddle and its ends in our DFT code, with the learned potential PET-MAD choosing the steps (146 atoms): 11,458 s on 16 vCPUs (AMD EPYC).", "rev-vdW-DF2 relaxation of a slab in our DFT code (112 atoms): 59 s on 16 vCPUs (Intel Xeon).", "rev-vdW-DF2 single point on a slab in our DFT code, with a search for lower electronic states, 3 runs (112 to 146 atoms): 43 to 1,091 s each on 16 vCPUs (AMD EPYC, Intel Xeon).", "r²SCAN+rVV10 single point on a slab in our DFT code, with a search for lower electronic states, 2 runs (112 to 146 atoms): 177 to 455 s each on 16 vCPUs (AMD EPYC, Intel Xeon).", "optB88-vdW single point on a slab in our DFT code, with a search for lower electronic states, 2 runs (112 to 146 atoms): 124 to 302 s each on 16 vCPUs (AMD EPYC, Intel Xeon).", "RPBE single point on a slab in our DFT code, with a search for lower electronic states, 2 runs (112 to 146 atoms): 69 s each on 16 vCPUs (AMD EPYC).", "searches for saddles and their ends with a learned potential, and not DFT (146 atoms): 34 s on one shared H100.", "rev-vdW-DF2 relaxation of a held top in our DFT code, with the learned potential PET-MAD choosing the steps (146 atoms): 159 s on 16 vCPUs (AMD EPYC).", "rev-vdW-DF2 force constants of an adsorbate by finite differences in our DFT code, 6 runs (146 atoms): 1,140 to 2,688 s each on 16 vCPUs (AMD EPYC, Intel Xeon)."]}